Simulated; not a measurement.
{"formula": "Ta", "space_group": "Im-3m", "property": "the elastic constants, and the bulk, shear and Young's moduli", "method": {"name": "small strains, starting from the crystal as relaxed in SCAN", "program": "VASP 6.6.1", "run_in": "SCAN", "as_run": ["VASP strained the relaxed crystal, in SCAN."], "in_general": "The cell is strained slightly along each independent direction, its atoms are relaxed, and the elastic constants are read from the stresses, in the ground state's own method and magnetic order. The moduli are Hill's means for a dense polycrystal at 0 K. They say how a perfect crystal gives at first, and nothing of when it yields or breaks. Our DFT code, VASP or ABINIT gives the forces and stresses, and our own scripts fit the constants to them. Outside our DFT code they also relax the atoms, and they correct VASP's stress for its cutoff."}, "notes": ["VASP strained the relaxed crystal, in SCAN."], "structure": {"cell": {"a": 3.272}, "sites": [["Ta", "2a", 0, 0, 0]], "relaxed_in": "SCAN", "starting_structure": "a measured one from the Crystallography Open Database"}, "values": {"bulk_modulus_in_GPa": 208, "shear_modulus_in_GPa": 55, "Young's_modulus_in_GPa": 151}, "notes_on_the_results": {"notes": ["Elastic constants in GPa (atoms relaxed under strains of about 2%): C₁₁ = 285, C₁₂ = 169, C₄₄ = 52.7.", "A polycrystal, by Hill's mean: bulk modulus 208 GPa, shear modulus 54.7 GPa, Young's modulus 151 GPa, Poisson's ratio 0.38."]}, "run_times": {"this_calculation": ["The learned potential PET-OMat, finite-difference Hessian to precondition DFT's relaxation, 2 runs (1 atom): 1 s each on 4 vCPUs (AMD EPYC).", "VASP, SCAN relaxation in a fixed cell for the elastic constants, 2 runs (1 atom, 29×29×29 k-mesh, 1 step): 3.9 to 4.3 min each on 16 vCPUs (AMD EPYC).", "Together these used 2.2 vCPU-hours."]}}